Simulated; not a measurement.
{"material": "an amorphous solid of 50.0% SiO₂, 50.0% Na₂O by moles", "nominal_atomic_percent": {"Na": 33.33, "O": 50.0, "Si": 16.67}, "how_its_cells_were_made": "The learned potential PET-MAD-S 1.6 cooled 6 melts of about 102 atoms (starting temperature 2900 to 4000 K) at 64 to 87 K/ps, with its pressure corrected to DFT's, to 45% of their starting temperature, and then to 300 K in a few ps. VASP, in r²SCAN+rVV10 without spin, then relaxed each glass's atoms and volume at 0 K. Springs kept the hot anions from pairing. So fast a quench leaves more disorder than a real glass has, and the composition may really crystallise or unmix.", "cell": "Number 5 of 6. One cell's values scatter about the glass's.", "atoms_in_the_cell": {"Na": 34, "O": 51, "Si": 17}, "structure": {"method": "A learned potential's quench, last relaxed in r²SCAN+rVV10 by our DFT code.", "cubic_cell_side_angstrom": 11.151, "positions_angstrom": {"Na": [[9.37, 1.14, 3.34], [9.22, 10.15, 1.28], [2.16, 5.13, 0.97], [3.79, 0.03, 0.85], [10.51, 7.0, 9.58], [8.47, 3.84, 9.44], [1.93, 5.08, 9.38], [8.42, 1.49, 7.26], [5.58, 2.15, 6.07], [7.79, 4.98, 1.85], [10.79, 3.45, 6.61], [7.12, 10.63, 5.36], [5.2, 3.68, 1.2], [1.17, 11.01, 10.53], [2.73, 7.08, 3.53], [1.38, 8.59, 6.34], [1.88, 8.78, 8.85], [7.8, 7.47, 0.15], [6.28, 1.08, 2.56], [0.85, 2.36, 1.1], [6.12, 1.72, 9.09], [9.84, 11.06, 9.2], [4.06, 10.82, 7.57], [10.11, 6.25, 5.88], [4.74, 9.01, 10.17], [5.11, 5.51, 9.69], [2.8, 1.37, 4.71], [10.7, 7.32, 2.37], [4.86, 4.85, 4.44], [7.82, 7.5, 4.05], [2.12, 4.86, 5.78], [0.51, 2.41, 9.4], [1.77, 9.64, 2.57], [6.74, 0.21, 11.0]], "O": [[3.82, 2.17, 8.57], [10.51, 8.13, 7.4], [9.54, 5.99, 0.31], [9.02, 4.72, 7.32], [4.97, 1.81, 10.99], [6.12, 5.85, 0.61], [5.92, 9.95, 3.54], [3.88, 7.11, 0.2], [1.52, 7.1, 10.16], [6.11, 10.56, 8.88], [1.66, 7.53, 1.65], [8.3, 1.62, 9.87], [3.47, 8.57, 7.36], [0.35, 4.22, 10.73], [8.32, 9.5, 10.17], [5.63, 9.84, 0.91], [6.52, 5.72, 7.46], [6.91, 3.14, 7.69], [3.61, 3.12, 6.0], [10.52, 1.07, 0.03], [3.61, 4.05, 10.5], [4.01, 5.41, 2.3], [0.83, 10.57, 8.34], [9.14, 3.4, 0.48], [9.15, 3.37, 3.72], [7.18, 4.33, 5.33], [0.56, 10.7, 5.63], [3.72, 8.94, 4.73], [1.66, 3.66, 7.74], [10.71, 10.56, 3.12], [8.21, 1.05, 1.37], [5.31, 7.66, 2.43], [10.95, 4.44, 2.1], [3.5, 6.5, 5.58], [2.34, 1.67, 10.78], [7.58, 1.68, 4.9], [0.48, 8.38, 4.34], [7.75, 8.65, 2.13], [3.5, 11.07, 3.14], [6.51, 3.35, 3.06], [9.33, 5.97, 3.58], [5.73, 7.91, 6.1], [10.59, 1.38, 7.32], [8.34, 9.91, 7.56], [4.83, 0.11, 5.49], [6.77, 8.02, 8.62], [2.57, 9.39, 11.05], [8.19, 7.56, 6.4], [9.4, 9.53, 5.27], [0.17, 4.58, 4.75], [2.1, 1.19, 6.85]], "Si": [[3.65, 2.45, 10.28], [4.06, 7.93, 6.02], [4.84, 6.45, 1.4], [10.89, 9.78, 4.5], [2.82, 2.64, 7.31], [7.36, 9.58, 8.91], [6.2, 9.04, 2.15], [4.45, 10.35, 4.23], [7.58, 3.15, 4.23], [10.3, 4.6, 0.54], [6.76, 7.29, 7.16], [9.04, 1.73, 0.17], [0.66, 0.38, 7.08], [10.22, 4.64, 3.6], [9.25, 8.8, 6.73], [7.49, 4.43, 6.96], [2.32, 7.82, 0.22]]}}, "density": {"method": "The volume that VASP's r²SCAN+rVV10 gave after the learned potential's quench.", "known_error": "It was 4% from the measured density (root mean square) in 45 oxide glasses and dense films.", "g_per_cm3": 2.49}, "thermal_conductivity": {"method": "Calculated by the harmonic theory of Allen and Feldman, in r²SCAN+rVV10 without spin, by our plane-wave PAW DFT code. That relaxed the cell's atoms again at its volume, to 0.003 eV/Å, and found its force constants by perturbation theory, at 500 eV and Γ. They were interpolated to 4×4×4 wavevectors, with the long-ranged forces of the Born charges. A mode's diffusivity sums its couplings to the others by the heat flux, and we gave that sum's delta function a Gaussian's standard deviation of 0.97 meV, which is four spacings of the lower half of the modes. The modes have Bose–Einstein statistics, and the structure is frozen at every temperature. Anharmonicity, the long free paths of sound waves, any electrons' heat and a film's interfaces are left out.", "known_error": "It usually reads low, and it failed its check on films. For about 55 bulk oxide glasses at room temperature, it gave a median 0.8 of the measured value, and 0.65 to 1.1 for eight in ten. About a quarter of those were measured as diffusivities, which we multiplied by our own heat capacities. For 19 oxide and nitride films the median was 0.8 too, but that range was 0.5 to 1.6, and it predicted the changes between one laboratory's films no better than assuming none. In–Zn and In–Ga–Zn oxides read 0.45 to 0.75, and no oxide of Hf or Zr could be checked. Other temperatures are nearly unchecked, and the cold values can be much lower still, as Si₃N₄'s was at 100 K.", "at_300_k_w_per_m_k": 0.742, "along_x_y_and_z_at_300_k_w_per_m_k": [0.76, 0.727, 0.737], "by_temperature_w_per_m_k": {"100 K": 0.461, "150 K": 0.589, "200 K": 0.663, "250 K": 0.709, "300 K": 0.742, "400 K": 0.784, "500 K": 0.81, "600 K": 0.826}}, "dielectric_response": {"method": "Perturbation theory in r²SCAN+rVV10 by our DFT code, on a shifted 2×2×2 mesh, with the ions' part from the harmonic modes at Γ. One soft mode can dominate that part in a cell.", "known_error": "These weren't themselves checked against measurements. In 356 oxide cells both constants were a median 2% above those of a method in VASP, whose static constant erred by about 25% against measured oxides. That one was 1.6 to 1.8 times too high for five of nine films with much La or Zr, and only 0.4 to 0.6 of the four highest measured constants, those of Nb₂O₅, SrTa₂O₆, LaLuO₃ and a bismuth borate.", "electronic_dielectric_constant": 2.28, "static_dielectric_constant": 7.66, "mean_born_charges_e": {"Na": 1.02, "O": -1.6, "Si": 2.76}}, "run_times": ["r²SCAN+rVV10 relaxation, perturbation theory with a field and Allen–Feldman sums in our DFT code (102 atoms): 376 s on 16 vCPUs (AMD EPYC)."]}